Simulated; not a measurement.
{"formula": "Ba3Pb2SbO9", "space_group": "P-1", "property": "Mössbauer parameters", "of": {"nucleus": "121Sb"}, "method": {"name": "r²SCAN", "program": "dft", "known_error": "In our tests its isomer shifts missed 16 measured ones by 0.5 mm/s on average, and its quadrupole couplings missed 83 measured ones of various elements, three of them Sb's, by 10% in the median."}, "notes": ["The parameters are for atoms at rest. Velocities are for the γ ray of 37.13 keV. The coupling is eQVzz, for the ground level's tabulated quadrupole moment Q of −543 mb (Stone, IAEA, INDC(NDS)-0833, 2021).", "The isomer shift is against InSb, from the density at the nucleus by a straight line that is fitted to the measured shifts of 16 sites. In our tests that line put InSb itself at +0.47 mm/s, and not at zero. How well it ranks similar crystals hasn't been tested.", "Spin–orbit coupling is left out, which can move the gradients at and beside Pb and Sb. In our tests it moved some heavy elements' by next to nothing, and Bi's in Bi₂Se₃ by over half."], "caution": "Some of these results are doubtful; see the notes after them.", "structure": {"cell": {"a": 6.019, "b": 6.021, "c": 13.559, "alpha": 77.19, "beta": 77.28, "gamma": 90}, "sites": [["Ba", "2i", 0.085, 0.5838, 0.8312], ["Ba", "2i", 0.2499, 0.7507, 0.5], ["Ba", "2i", 0.4153, 0.9148, 0.1688], ["Pb", "1a", 0, 0, 0], ["Pb", "1e", 0.5, 0.5, 0], ["Pb", "2i", 0.3319, 0.332, 0.3361], ["Sb", "2i", 0.167, 0.1671, 0.6659], ["O", "2i", 0.0401, 0.5718, 0.3397], ["O", "2i", 0.0901, 0.0985, 0.8208], ["O", "2i", 0.0917, 0.0426, 0.334], ["O", "2i", 0.1983, 0.2929, 0.0024], ["O", "2i", 0.2451, 0.2362, 0.5089], ["O", "2i", 0.2952, 0.8017, 0.9977], ["O", "2i", 0.3768, 0.9085, 0.6661], ["O", "2i", 0.4159, 0.4239, 0.1683], ["O", "2i", 0.4281, 0.3796, 0.6605]], "relaxed_in": "r²SCAN", "starting_structure": "a guess, made by putting other elements into another crystal's structure, and relaxing or resizing it with learned potentials"}, "values": {"sites": {"Sb": {"isomer_shift_mm_per_s": 6.47, "quadrupole_coupling_mm_per_s": -0.36}}}, "ground_state": {"method": "r²SCAN", "program": "dft", "energy_above_hull_meV_per_atom": 0, "magnetic_order": "none"}, "notes_on_the_results": {"notes": ["At Sb, a coarser mesh of k-points changes the quadrupole coupling by 0.13 mm/s.", "So its gradient, in 10²¹ V/m², isn't given as a value: Vzz = +0.81 towards a neighbouring O and η = 0.18.", "By Löwdin's projections, Sb's valence shell holds 1.01 s and 1.79 p electrons, of which the p orbital along the axis of Vzz holds 0.60 electrons, and the two across it 0.60 each on average. These counts move charge from anions to cations, so they compare only between sites with like neighbours, and to about 0.03 electron. In our tests an imbalance of under 0.2 electron followed the gradient poorly. In a few test crystals an s electron was worth about −19 mm/s of shift, and a p electron +1.", "The remaining notes are on the crystal's structure and ground state.", "By the formula's charges, its Sb has a partly filled s shell, so in the real crystal those ions may split into two valences and open a gap. In our tests BaBiO₃, SrBiO₃ and BiO₂ were metals with one Bi site, but had gaps in lower forms with two."]}, "run_times": {"this_property": ["r²SCAN single point with electric field gradients, 2 runs (30 atoms): 44 s (147 k-points) and 86 s (270 k-points) on 16 vCPUs (Intel Xeon).", "r²SCAN single point (30 atoms, 210 k-points): 1.8 min on 16 vCPUs (Intel Xeon).", "Together these used 63 vCPU-minutes."]}}